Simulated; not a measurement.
{"formula": "AlP3O9", "space_group": "P2_1/c", "property": "spin–orbit splittings at the band edges", "method": {"name": "r²SCAN with spin–orbit coupling", "program": "dft", "known_error": "In our tests on 11 semiconductors with no atom heavier than tellurium, r²SCAN's split-off energies were typically 5% under the measured ones (in Carrier and Wei, arXiv:cond-mat/0403409), while its gaps are usually too narrow, and its spin splittings have had only one test against measurement (Sakano et al., arXiv:1205.3005)."}, "notes": ["The bands, and so the gap, were made self-consistent with spin–orbit coupling, with no atom moved.", "The crystal has an inversion, which with time reversal keeps every level twofold, so no band's spins are split.", "Coordinates of k are in the reciprocal axes of the conventional cell.", "The remaining notes are on the crystal's structure and ground state.", "The gap in r²SCAN is typically 20 to 30% too narrow, by our tests."], "values": {"r²SCAN_gap_without_the_coupling_eV": 6.8, "r²SCAN_gap_with_the_coupling_eV": 6.81, "valence_top_at": "near k = (0.12, 0, 0.17)", "conduction_bottom_at": "Γ", "valence_spin_splitting_meV": 0, "valence_spin_splitting_coefficient_α_eV_Å": 0, "conduction_spin_splitting_meV": 0, "conduction_spin_splitting_coefficient_α_eV_Å": 0}, "structure": {"cell": {"a": 6.108, "b": 15.115, "c": 8.218, "beta": 105.13}, "sites": [["Al", "4e", 0.1149, 0.1381, 0.3768], ["P", "4e", 0.1451, 0.0443, 0.718], ["P", "4e", 0.2013, 0.1627, 0.017], ["P", "4e", 0.4154, 0.6128, 0.2096], ["O", "4e", 0.0548, 0.0151, 0.3395], ["O", "4e", 0.0655, 0.1542, 0.142], ["O", "4e", 0.1497, 0.0764, 0.9024], ["O", "4e", 0.1652, 0.1216, 0.6111], ["O", "4e", 0.1746, 0.2416, 0.9076], ["O", "4e", 0.1945, 0.6581, 0.1447], ["O", "4e", 0.3743, 0.5121, 0.2536], ["O", "4e", 0.4226, 0.1148, 0.3972], ["O", "4e", 0.4656, 0.1523, 0.1084]], "relaxed_in": "r²SCAN", "starting_structure": "a measured one from the Crystallography Open Database"}, "ground_state": {"method": "r²SCAN", "program": "dft", "energy_above_hull_meV_per_atom": 0, "magnetic_order": "none"}, "notes_on_the_results": {"notes": ["Without the coupling, neither edge is a threefold level that lies clear of the other bands, so no split-off energy is given."]}, "run_times": {"this_property": ["r²SCAN+SOC single point with band energies (52 atoms, 12 k-points, with a search for the band edges over many further k-points): 37 s on 16 vCPUs (AMD EPYC)."]}}